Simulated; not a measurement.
{"formula": "K3ErBi2S6", "space_group": "C2/m", "property": "relaxed structure and formation energy", "method": {"name": "r²SCAN+rVV10", "program": "Our DFT code, and our DFT code for spin–orbit coupling"}, "notes": ["A learned potential took the relaxation's first steps, and DFT finished it. No distortion of lower symmetry was looked for, except any that an order of spins or orbitals brings, so the crystal may be unstable against one.", "The values with spin–orbit coupling rest on a further run, with no atom moved. All the others leave it out. In our tests on four compounds of Pb, formation energies lay 0.12 eV per atom below measured enthalpies on average without the coupling, and 0.03 below with it.", "The hull is built from a list of measured and predicted phases of these elements, in the same method. Most of those were relaxed by a learned potential and then loosely by DFT, which in a few left the potential's cell as it was.", "A label such as K1 counts that element's sites, in the structure's order.", "Our list of phases has no other structure of this formula, so none was compared.", "Er is calculated as trivalent, with its 4f electrons held in the core, so their moment and levels are left out. Its PAW file is pslibrary's, regenerated with an added f projector that was set by agreement with VASP.", "Without spin–orbit coupling, the gap in r²SCAN+rVV10 of a compound of Pb, Bi or Po can be far wider than the real one, as it is in PbTe and Bi₂Te₃.", "With spin–orbit coupling a gap in r²SCAN+rVV10 is usually too narrow, so it needn't be nearer the real one than the gap without."], "structure": {"cell": {"a": 7.057, "b": 12.223, "c": 7.651, "beta": 107.92}, "sites": [["K", "2a", 0, 0, 0], ["K", "4g", 0, 0.3299, 0], ["Er", "2d", 0, 0.5, 0.5], ["Bi", "4h", 0, 0.1663, 0.5], ["S", "4i", 0.2471, 0, 0.7098], ["S", "8j", 0.2311, 0.3385, 0.7088]], "relaxed_in": "r²SCAN+rVV10", "before_relaxation": {"source": "a calculated one from the Alexandria database", "space_group": "C2/m", "cell": {"a": 7.136, "b": 12.359, "c": 7.761, "beta": 107.85}, "sites": [["K", "2a", 0, 0, 0], ["K", "4g", 0, 0.3301, 0], ["Er", "2d", 0, 0.5, 0.5], ["Bi", "4h", 0, 0.1663, 0.5], ["S", "4i", 0.2462, 0, 0.7068], ["S", "8j", 0.2301, 0.3386, 0.7062]]}}, "values": {"formation_energy_eV_per_atom": -1.37, "energy_above_hull_meV_per_atom": 0, "band_gap_eV": 2.45, "gap_is_direct": false, "least_direct_gap_eV": 2.47, "density_g_per_cm3": 4.73, "volume_Å3_per_atom": 26.16, "magnetic_order_without_4f_moments": "none", "formation_energy_with_spin_orbit_eV_per_atom": -1.309, "band_gap_with_spin_orbit_eV": 1.85, "least_direct_gap_with_spin_orbit_eV": 1.87, "dimensions_of_bonding": 3, "is_polar": false, "nearest_neighbours_Å": {"Er–S": 2.74, "Bi–S": 2.83, "K–S": 3.14}, "neighbours": {"K1": "6 S (4 at 3.14 and 2 at 3.22 Å) [KS₆ octahedron, angles 78 to 102°]", "K2": "6 S (2 at 3.14, 2 at 3.16 and 2 at 3.19 Å) [KS₆ octahedron, angles 78 to 101°]", "Er": "6 S at 2.74 Å [ErS₆ octahedron]", "Bi": "6 S (4 at 2.83 and 2 at 2.84 Å) [BiS₆ octahedron, angles 84 to 94°]", "S1": "1 Er at 2.74 Å, 2 Bi at 2.83 Å and 3 K (2 at 3.16 and 1 at 3.22 Å)", "S2": "1 Er at 2.74 Å, 2 Bi at 2.83 and 2.84 Å and 3 K (2 at 3.14 and 1 at 3.19 Å)"}, "lowest_mixture_of_other_formulas": [{"formula": "KBiS2", "space_group": "R-3m", "share_of_atoms": 0.667, "formation_energy_eV_per_atom": -0.952, "structure_is_from": "the Materials Project"}, {"formula": "KErS2", "space_group": "R-3m", "share_of_atoms": 0.333, "formation_energy_eV_per_atom": -2.202, "structure_is_from": "the Materials Project"}], "energy_above_that_mixture_meV_per_atom": -2}, "notes_on_the_results": {"notes": ["Through its 6 S, Er shares edges with 6 Bi. Through its 6 S, Bi shares edges with 3 Er and 3 Bi. That count leaves out K.", "The formation energy is relative to bcc K, hcp Er (with weak ferromagnetic 5d moments in r²SCAN+rVV10; another order or stacking of that metal may lie slightly lower), rhombohedral Bi and orthorhombic S₈.", "Formation energies here have false steps from one lanthanide to the next. The energy above the hull mostly cancels these steps. These calculations overstate the lanthanides' contraction. In our r²SCAN tests against measured cells, insulators' volumes were typically 2% too large with Pr or Nd and 1 to 2% too small with Dy to Tm, against 0.5% too large with Y, La or Lu.", "No moments survive from a start with parallel spins.", "The band gap is indirect, from the zone-boundary point k = (0.5, 0.5, −0.5) to the zone-boundary point k = (0, 0, 0.5). The least direct gap lies at the zone-boundary point k = (0, 0, 0.5). Here k is in the reciprocal axes of the conventional cell.", "The earlier builds can't add it with PAW files that hold 4f electrons in the core. The two runs' gaps are 1.84 eV with the coupling and 2.45 eV without it, and the gap that is given adds that change to the ground state's own."], "on_the_method": {"known_error": "On compounds with a large volume per atom in our tests, it missed measured formation enthalpies by 0.06 eV per atom and volumes by 1.7% on average. Its competing phases and elements may have used any of our builds. Put on one zero, their energies agreed within 0.13 meV per atom in nine of ten, but about one magnetic run in fifty ended in another state."}}, "run_times": {"relaxation_and_ground_state": ["The learned potential PET-OMat, first guess at the structure, which DFT may not use (12 atoms): 7 s on 4 vCPUs (AMD EPYC).", "Our DFT code, r²SCAN+rVV10 single point (12 atoms, 30 k-points, spin-polarised): 30 s on 4 vCPUs (Intel Xeon).", "Our DFT code, r²SCAN+rVV10 single point (12 atoms, 135 k-points): 13 s on 16 vCPUs (Intel Xeon).", "Our DFT code, r²SCAN+rVV10 relaxation (12 atoms, 30 k-points, 5 steps): 7 s on 16 vCPUs (Intel Xeon).", "Our DFT code, r²SCAN+rVV10 single point with band energies, 2 runs (12 atoms, 32 k-points): 7 s (bands at 46 k-points) and 10 s (bands at 76 k-points) on 16 vCPUs (Intel Xeon).", "Our DFT code, r²SCAN+rVV10 single point with band energies (12 atoms, 3×3×3 k-mesh, bands at 11 k-points): 17 s on 4 vCPUs (Intel Xeon).", "Our DFT code, r²SCAN+rVV10+SOC single point with band energies (12 atoms, 3×3×3 k-mesh, bands at 11 k-points, with a search for the band edges over many further k-points): 93 s on 4 vCPUs (Intel Xeon).", "Together these used 20 vCPU-minutes."]}}